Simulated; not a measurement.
{"formula": "YMgRh4Ga2", "space_group": "P4/mmm", "property": "orbital make-up of the electronic states", "method": {"name": "r²SCAN, with Löwdin's projections of the states", "program": "our DFT code", "known_error": "In our tests on 61 crystals, our DFT code and VASP agreed within 0.05 eV on a centre and 1 point on a share nine times in ten, but another choice of orbitals often changes a share by 10 to 60% of itself, and typically moves a centre by 0.1 eV, or by 0.3 for an early metal's d and 0.7 for a metal's p."}, "notes": ["Our DFT code projects the states on free atoms' orbitals, made orthogonal by Löwdin's method, and our own script averages over energy, so counts and shares are approximate.", "A shell's centre is the mean energy of the middle 80% of its filled states, over all its element's atoms, and its marks are the means around their 10% and 90% points. Its count includes its share of the bonds, so a formally empty shell has one too.", "Energies are from the Fermi level, and states are counted down to −12 eV, or −17 for Y 4d, Ga 4s and Ga 4p. A shell may have gaps between its marks, so its centre is a mean and needn't be a level. Weight in a distant band can pull a mark far out, and the centre too.", "Densities of states are of both spins, and are converged to about 5%, except beside narrow peaks and in dips. Those at the Fermi level are averaged over about 0.1 eV, so beside a steep edge they take in its tail.", "The rest of the states lies in shells that aren't named, such as most elements' outer s, or in no orbital, as between the atoms. Most metals' empty p shells aren't projected on, so their neighbours' counts and shares take in part of that weight.", "The d shell of Y is wide enough to take in part of the neighbours' states, so its weight in the filled states and at the Fermi level can be too high."], "structure": {"cell": {"a": 4.399, "c": 6.272}, "sites": [["Y", "1a", 0, 0, 0], ["Mg", "1d", 0.5, 0.5, 0.5], ["Rh", "4i", 0, 0.5, 0.2653], ["Ga", "1b", 0, 0, 0.5], ["Ga", "1c", 0.5, 0.5, 0]], "relaxed_in": "r²SCAN", "starting_structure": "a calculated one from the Open Quantum Materials Database"}, "values": {"filled_shells": {"Y 4d": {"electrons_per_atom": 2.2, "centre_eV": -3.07, "lower_mark_eV": -6.4, "upper_mark_eV": -0.9}, "Rh 4d": {"electrons_per_atom": 8.5, "centre_eV": -2.34, "lower_mark_eV": -4.1, "upper_mark_eV": -1.0}, "Ga 4s": {"electrons_per_atom": 1.2, "centre_eV": -7.04, "lower_mark_eV": -8.2, "upper_mark_eV": -2.3}, "Ga 4p": {"electrons_per_atom": 2.2, "centre_eV": -3.37, "lower_mark_eV": -5.1, "upper_mark_eV": -0.9}}, "states_at_the_fermi_level_per_eV_per_atom": 0.26, "mean_states_per_eV_per_atom_in_ranges_from_the_fermi_level": {"−1.5 to 0 eV": 0.84, "−0.3 to 0 eV": 0.31, "0 to 0.3 eV": 0.17, "0 to 1.5 eV": 0.36}, "shares_at_the_fermi_level_percent": {"Rh 4d": 59, "Ga 4p": 19, "Y 4d": 8, "Ga 4s": 4, "the rest": 9}, "states_at_the_fermi_level_per_eV_per_atom_of_its_element": {"Y 4d": 0.17, "Rh 4d": 0.3, "Ga 4s": 0.042, "Ga 4p": 0.2}}, "ground_state": {"method": "r²SCAN", "program": "our DFT code", "energy_above_hull_meV_per_atom": 34, "magnetic_order": "none"}, "notes_on_the_results": {"notes": ["Within 1.5 eV of the Fermi level the density of states, per eV and atom and averaged over about 0.1 eV, is highest (1.80) at the lower end of that range. Within 1.5 eV of the Fermi level it is lowest (0.14) at +0.30 eV."]}, "run_times": {"this_property": ["Our DFT code, r²SCAN single point with density of states (8 atoms, 384 k-points, 2,475-point k-mesh for the density of states): 14 s on 16 vCPUs (AMD EPYC)."]}}